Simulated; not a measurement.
{"material": "amorphous Al₀.₆Zr₀.₄O₁.₄₆N₀.₁₆ on InAs", "family": "amorphous insulators on silicon, germanium and other cubic channels", "design": {"channel": "InAs", "host": "Al", "guest": "Zr", "share": 0.4, "nitrogen": 0.1}, "what": "one cell of amorphous Al₀.₆Zr₀.₄O₁.₄₆N₀.₁₆", "formula": "Al27Zr18N7O66", "method": "Quenched from the melt with the learned potential PET-MAD, which also gave the vibrations, and relaxed with its cell in r²SCAN (our DFT code). The gap with vibrations is from one snapshot, so its difference from the gap at rest is noisy. A gap is at Γ. It passes over one filled level for every 20 anions, and up to as many empty ones that are spread over fewer than ten atoms. The optical permittivity is from r²SCAN in VASP.", "check_against_measurements": {"summary": "This method failed its check, against internal photoemission from one group on 12 channels and photoemission from seven groups on silicon. Between channels, a change in the insulator's conduction edge over the channel's valence edge was 0.68 eV off (root mean square), where 0.5 was allowed and predicting no change gives 0.70. A change of insulator was 0.69 eV off for electrons, against 0.64, and 0.87 for holes, against 0.92. Without silica, both were about twice as far off as predicting no change. Against internal photoemission, the conduction edges of insulators other than silica lay 0.5 eV too low on silicon, on average, and 0.5 eV too high on germanium. Barriers for holes were 0.7 eV too high on average, and Al₂O₃'s and HfO₂'s on silicon 0.9 to 2.3 eV too high. Nine of the alloy channels weren't compared, SiGe among them. The channel's gap, which the barrier for electrons subtracts, is unchecked, as are the density, the permittivity and the bonds.", "properties": {}}, "caveats": ["By our own rule, a cell is partly crystallised if its cations' strongest Bragg peak is over half a perfect crystal's. Glassy ones have 0.15 to 0.4 of it, and some lie between.", "The hybrid's gaps of these glasses can miss those of real films by about 2 eV either way. Silica's is 9.9 eV against a measured 8.9 (Afanas'ev and Stesmans, 2000)."], "quench_ps": 13.8, "partly_crystallised": false, "density_g_cm3": 4.015, "optical_permittivity_zz": 3.603, "gap_ev": {"r2scan": 4.244, "hse06": 5.266, "dielectric_dependent_pbe0": 6.27, "dielectric_dependent_pbe0_with_vibrations": 6.044}, "cations": {"Al": {"anions_around": 4.333, "median_bond_angstrom": 1.818}, "Zr": {"anions_around": 6.444, "median_bond_angstrom": 2.16}}, "largest_force_left_ev_angstrom": 0.016, "structure_from_learned_potential": {"lattice_angstrom": [[11.444, 0.0, 0.0], [0.0, 11.444, 0.0], [0.0, 0.0, 11.444]], "sites_fractional": [["O", 0.4841, 0.9004, 0.3628], ["O", 0.3369, 0.1133, 0.7695], ["N", 0.6634, 0.0527, 0.5307], ["O", 0.5578, 0.5242, 0.9698], ["O", 0.9366, 0.4645, 0.3387], ["O", 0.2165, 0.6113, 0.1859], ["O", 0.7383, 0.6251, 0.7566], ["Zr", 0.185, 0.0825, 0.276], ["O", 0.9905, 0.5733, 0.0789], ["O", 0.0782, 0.462, 0.6552], ["O", 0.9749, 0.8003, 0.0976], ["N", 0.8123, 0.186, 0.9751], ["O", 0.1375, 0.1888, 0.617], ["O", 0.6638, 0.839, 0.1223], ["Al", 0.4729, 0.1786, 0.8027], ["O", 0.1821, 0.599, 0.9329], ["Zr", 0.8022, 0.4123, 0.4754], ["Al", 0.168, 0.5728, 0.5911], ["O", 0.7738, 0.1641, 0.2239], ["Zr", 0.5698, 0.2153, 0.5211], ["O", 0.6994, 0.924, 0.3232], ["Zr", 0.9985, 0.3062, 0.6693], ["Zr", 0.5803, 0.8739, 0.5129], ["Al", 0.8687, 0.1341, 0.8371], ["Zr", 0.6622, 0.3112, 0.2472], ["O", 0.2629, 0.9341, 0.276], ["Al", 0.2854, 0.6694, 0.8365], ["O", 0.9576, 0.3037, 0.5011], ["O", 0.1742, 0.0485, 0.4557], ["Al", 0.7321, 0.6755, 0.5908], ["Al", 0.5669, 0.9119, 0.2287], ["Al", 0.0429, 0.5212, 0.9377], ["O", 0.2327, 0.1702, 0.9765], ["O", 0.7308, 0.8285, 0.6317], ["Zr", 0.7893, 0.0693, 0.3812], ["Zr", 0.9257, 0.1224, 0.1431], ["Al", 0.3627, 0.824, 0.3047], ["O", 0.352, 0.6872, 0.3709], ["N", 0.857, 0.5995, 0.5215], ["O", 0.247, 0.2584, 0.3979], ["Zr", 0.5628, 0.6922, 0.0509], ["O", 0.689, 0.391, 0.8503], ["Al", 0.9148, 0.6191, 0.3631], ["N", 0.6815, 0.4557, 0.3461], ["O", 0.7358, 0.2408, 0.4167], ["Al", 0.7531, 0.8646, 0.7784], ["O", 0.4561, 0.8284, 0.6134], ["O", 0.9701, 0.5982, 0.8207], ["O", 0.0861, 0.0277, 0.1377], ["Zr", 0.6746, 0.0008, 0.0011], ["Al", 0.7851, 0.072, 0.6298], ["Al", 0.6283, 0.5343, 0.8319], ["Al", 0.004, 0.2887, 0.9396], ["O", 0.8854, 0.802, 0.8244], ["O", 0.5159, 0.5781, 0.745], ["O", 0.5459, 0.6184, 0.1946], ["O", 0.5481, 0.091, 0.9114], ["Zr", 0.4486, 0.6439, 0.6064], ["O", 0.7623, 0.6334, 0.9982], ["O", 0.1765, 0.5179, 0.4443], ["Al", 0.9485, 0.5616, 0.6608], ["Al", 0.0785, 0.6913, 0.1621], ["O", 0.839, 0.9755, 0.0699], ["O", 0.5535, 0.0384, 0.135], ["O", 0.5118, 0.2578, 0.35], ["O", 0.4338, 0.2793, 0.9164], ["Al", 0.061, 0.0564, 0.5579], ["Al", 0.7781, 0.3457, 0.9747], ["O", 0.6555, 0.8615, 0.8945], ["O", 0.3832, 0.4564, 0.2949], ["O", 0.5407, 0.3041, 0.1155], ["O", 0.2839, 0.6091, 0.6877], ["O", 0.318, 0.2018, 0.1894], ["Zr", 0.4194, 0.1251, 0.0385], ["O", 0.1881, 0.8019, 0.0845], ["Al", 0.8352, 0.5572, 0.1189], ["O", 0.819, 0.2108, 0.7008], ["Zr", 0.2092, 0.3199, 0.0707], ["O", 0.8573, 0.424, 0.6741], ["O", 0.6579, 0.3756, 0.5782], ["Zr", 0.062, 0.8171, 0.7576], ["O", 0.1643, 0.392, 0.2222], ["O", 0.7672, 0.414, 0.1137], ["O", 0.5825, 0.225, 0.7088], ["Zr", 0.1799, 0.083, 0.831], ["O", 0.0322, 0.2518, 0.0826], ["Al", 0.7107, 0.3257, 0.7124], ["O", 0.2206, 0.8015, 0.805], ["O", 0.4395, 0.8238, 0.1622], ["Al", 0.2709, 0.5606, 0.3253], ["O", 0.3391, 0.4466, 0.0493], ["Al", 0.3702, 0.3043, 0.3076], ["O", 0.8159, 0.6575, 0.2395], ["O", 0.0304, 0.1896, 0.2988], ["N", 0.6032, 0.6861, 0.4939], ["N", 0.0194, 0.1872, 0.8183], ["O", 0.0772, 0.9496, 0.9047], ["O", 0.0605, 0.6836, 0.6306], ["O", 0.9127, 0.9812, 0.2855], ["Al", 0.8401, 0.6634, 0.8703], ["Al", 0.4798, 0.3955, 0.0083], ["Zr", 0.5392, 0.559, 0.3664], ["Al", 0.2875, 0.5919, 0.0497], ["O", 0.0251, 0.7066, 0.3067], ["Al", 0.0794, 0.9033, 0.0488], ["O", 0.9079, 0.0567, 0.5333], ["N", 0.386, 0.6981, 0.9712], ["Zr", 0.0731, 0.3532, 0.3618], ["O", 0.444, 0.5074, 0.5052], ["O", 0.1255, 0.3873, 0.9291], ["O", 0.4083, 0.1604, 0.5449], ["Zr", 0.837, 0.8431, 0.2005], ["Al", 0.2612, 0.1663, 0.5226], ["O", 0.9114, 0.4091, 0.9261], ["O", 0.3437, 0.9779, 0.9987], ["Al", 0.3337, 0.8345, 0.0444], ["O", 0.0862, 0.9668, 0.6768], ["O", 0.8002, 0.0111, 0.7722]]}, "structure_after_r2scan": {"lattice_angstrom": [[11.287, -0.448, -0.305], [-0.448, 11.387, -0.023], [-0.305, -0.023, 11.367]], "sites_fractional": [["O", 0.4739, 0.9101, 0.3652], ["O", 0.3299, 0.1179, 0.7294], ["N", 0.6646, 0.0426, 0.5277], ["O", 0.5599, 0.5312, 0.9361], ["O", 0.9329, 0.4531, 0.3498], ["O", 0.2257, 0.6163, 0.1604], ["O", 0.7309, 0.6237, 0.7507], ["Zr", 0.1873, 0.0874, 0.2929], ["O", 0.9858, 0.5765, 0.0687], ["O", 0.0775, 0.471, 0.687], ["O", 0.9712, 0.7975, 0.125], ["N", 0.8019, 0.1708, 0.9765], ["O", 0.1325, 0.2194, 0.6103], ["O", 0.6409, 0.8545, 0.1134], ["Al", 0.4756, 0.1722, 0.7942], ["O", 0.1791, 0.6084, 0.9027], ["Zr", 0.805, 0.4097, 0.4765], ["Al", 0.1611, 0.5809, 0.611], ["O", 0.772, 0.1549, 0.2222], ["Zr", 0.5794, 0.2024, 0.5123], ["O", 0.6886, 0.9151, 0.3212], ["Zr", 0.9989, 0.3078, 0.6965], ["Zr", 0.5837, 0.8595, 0.5007], ["Al", 0.8821, 0.1264, 0.8513], ["Zr", 0.6567, 0.2958, 0.2398], ["O", 0.2358, 0.9293, 0.299], ["Al", 0.2844, 0.6996, 0.823], ["O", 0.9495, 0.3089, 0.5195], ["O", 0.1922, 0.0609, 0.4844], ["Al", 0.7319, 0.6683, 0.5804], ["Al", 0.5486, 0.92, 0.2245], ["Al", 0.0461, 0.5138, 0.9392], ["O", 0.2345, 0.2016, 0.962], ["O", 0.734, 0.8209, 0.6259], ["Zr", 0.7936, 0.0649, 0.381], ["Zr", 0.9275, 0.1229, 0.1466], ["Al", 0.3418, 0.8283, 0.3091], ["O", 0.3289, 0.6866, 0.3747], ["N", 0.8612, 0.5992, 0.5216], ["O", 0.2372, 0.2705, 0.3667], ["Zr", 0.5675, 0.7015, 0.0159], ["O", 0.7026, 0.3871, 0.8461], ["Al", 0.9302, 0.6089, 0.3661], ["N", 0.6785, 0.4484, 0.3287], ["O", 0.7361, 0.2354, 0.4133], ["Al", 0.7474, 0.8549, 0.7783], ["O", 0.4638, 0.8014, 0.6018], ["O", 0.9522, 0.5886, 0.8319], ["O", 0.0813, 0.0314, 0.1463], ["Zr", 0.6665, 0.0107, 0.9974], ["Al", 0.7884, 0.0652, 0.6346], ["Al", 0.6228, 0.5141, 0.8012], ["Al", 0.0877, 0.2764, 0.9601], ["O", 0.8823, 0.7995, 0.8266], ["O", 0.5142, 0.5323, 0.6954], ["O", 0.5538, 0.6345, 0.1709], ["O", 0.5303, 0.0789, 0.9054], ["Zr", 0.4394, 0.6183, 0.5705], ["O", 0.7636, 0.6508, 0.0086], ["O", 0.1711, 0.5189, 0.4723], ["Al", 0.9427, 0.5602, 0.6738], ["Al", 0.0842, 0.69, 0.1482], ["O", 0.8397, 0.9666, 0.064], ["O", 0.5484, 0.0517, 0.1335], ["O", 0.513, 0.2456, 0.3467], ["O", 0.445, 0.2814, 0.8941], ["Al", 0.063, 0.0724, 0.5617], ["Al", 0.8074, 0.335, 0.9647], ["O", 0.6471, 0.8499, 0.8904], ["O", 0.3921, 0.4224, 0.2617], ["O", 0.536, 0.3008, 0.0994], ["O", 0.2941, 0.6306, 0.684], ["O", 0.3075, 0.1793, 0.1802], ["Zr", 0.4134, 0.1472, 0.0428], ["O", 0.1754, 0.8067, 0.0707], ["Al", 0.8355, 0.5606, 0.1188], ["O", 0.8273, 0.2052, 0.7117], ["Zr", 0.2496, 0.359, 0.1585], ["O", 0.8516, 0.4208, 0.6735], ["O", 0.6563, 0.3616, 0.5733], ["Zr", 0.0542, 0.829, 0.7605], ["O", 0.1441, 0.4407, 0.262], ["O", 0.7821, 0.4108, 0.0957], ["O", 0.5912, 0.202, 0.7031], ["Zr", 0.1904, 0.0654, 0.8513], ["O", 0.0483, 0.2496, 0.1052], ["Al", 0.7192, 0.3153, 0.7108], ["O", 0.2231, 0.8347, 0.8063], ["O", 0.4097, 0.8428, 0.1674], ["Al", 0.2035, 0.5852, 0.3255], ["O", 0.3654, 0.4603, 0.0444], ["Al", 0.3897, 0.3312, 0.3947], ["O", 0.8315, 0.6555, 0.2476], ["O", 0.0166, 0.1763, 0.3253], ["N", 0.6008, 0.67, 0.4731], ["N", 0.0384, 0.1772, 0.8316], ["O", 0.0606, 0.9463, 0.9123], ["O", 0.0586, 0.6874, 0.6474], ["O", 0.9057, 0.9684, 0.2913], ["Al", 0.8349, 0.6614, 0.8763], ["Al", 0.487, 0.4005, 0.9897], ["Zr", 0.5419, 0.5499, 0.327], ["Al", 0.2857, 0.5855, 0.0238], ["O", 0.0687, 0.6649, 0.3076], ["Al", 0.0643, 0.9057, 0.0601], ["O", 0.9078, 0.0572, 0.5386], ["N", 0.3864, 0.7157, 0.9584], ["Zr", 0.0725, 0.3412, 0.3926], ["O", 0.4364, 0.4724, 0.4652], ["O", 0.1541, 0.4185, 0.0025], ["O", 0.4001, 0.2358, 0.5301], ["Zr", 0.8174, 0.8409, 0.195], ["Al", 0.2761, 0.1632, 0.5859], ["O", 0.9532, 0.3718, 0.9039], ["O", 0.3153, 0.9934, 0.9831], ["Al", 0.3225, 0.845, 0.0336], ["O", 0.0839, 0.9824, 0.6845], ["O", 0.8015, 0.0036, 0.7762]]}, "run_times": ["r²SCAN and HSE06 on the channel's crystal in our DFT code (8 atoms): 52 s on 16 vCPUs (AMD EPYC).", "melt, quench and vibrations of the glass with PET-MAD, 6 runs (118 atoms): 1,166 to 4,016 s each on 4 vCPUs (AMD EPYC, Intel Xeon).", "r²SCAN relaxation of the glass in our DFT code, 6 runs (118 atoms): 136 to 766 s each on 16 vCPUs (AMD EPYC, Intel Xeon).", "levels of the glass in our DFT code, once with HSE06 and twice with dielectric-dependent PBE0, 6 runs (118 atoms): 195 to 764 s each on 16 vCPUs (AMD EPYC, Intel Xeon).", "melt and quench of the insulator on the channel with PET-MAD, 10 runs (270 atoms): 1,027 to 1,771 s each on 16 vCPUs (AMD EPYC).", "r²SCAN relaxation of the stack in our DFT code, 10 runs (270 atoms): 375 to 849 s each on 16 vCPUs (AMD EPYC, Intel Xeon)."]}